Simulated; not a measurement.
{"formula": "AuInGa4", "space_group": "C2/m", "property": "optical response and colour of a metal", "method": {"name": "r²SCAN", "program": "dft", "known_error": "In our tests on 21 metals, its reflectance near 633 nm missed the measured one by 4 percentage points in the median, but by 19 to 28 in copper, TiN and AuAl₂, and in an earlier test by 38 in VN."}, "notes": ["The spectrum is that of independent particles, without local fields or spin–orbit coupling. The free electrons' damping isn't calculated, but taken as 0.1 eV. The transitions between bands are smeared by 0.1 eV, and their lifetimes, which would smooth peaks and dips, are left out.", "A reflectance is a flat surface's at normal incidence, and the colour is that of its mirror reflection in daylight. They and ε are means over polarisations. The film is free-standing and has that mean ε, and the sunlight is AM1.5G. The sphere is far smaller than the wavelength, and a value for a range is a mean over photon energy.", "The lowest plasmon is taken as the first energy at which ε₁ rises through zero with an ε₂ under 2, or under 5 if that zero is sharp. The strongest peak of energy loss can lie far higher. Over 8 eV ε₁ often grazes zero, so the plasmon can be many eV wide, and another zero could have counted. Its energy hasn't been tested against measurement."], "values": {"unscreened_plasma_energy_of_free_electrons_eV": 6.91, "least_unscreened_plasma_energy_over_polarisations_eV": 5.5, "polarisation_of_plasmon_and_onset": "in the direction in which the crystal conducts best", "lowest_plasmon_eV": 13.37, "interband_onset_eV": null, "reflectance_percent": {"450 nm": 82, "550 nm": 81, "633 nm": 83, "650 nm": 83}, "permittivity_at_633_nm": {"ε1": -35, "ε2": 25}, "interband_ε2": {"0.5 eV": 191, "0.75 eV": 116, "1 eV": 85, "1.25 eV": 60, "1.5 eV": 45, "2 eV": 24, "3 eV": 10, "5 eV": 2.4}, "plasmonic_quality_−ε1/ε2_at_633_nm": 1.4, "colour_CIELAB": {"L*": 92, "a*": 1, "b*": 0, "C*": 1}, "sunlight_absorbed_by_an_opaque_piece_percent": 17, "daylight_through_a_10_nm_film_percent": 12, "width_of_hyperbolic_range_eV": 0.0, "absorption_of_a_small_sphere_in_water_um2_per_um3": {"400 to 700 nm": 5.9, "700 to 1350 nm": 1.5}, "mean_interband_ε2_from_800_to_2500_nm": 91}, "structure": {"cell": {"a": 14.444, "b": 5.345, "c": 6.313, "beta": 106.96}, "sites": [["Au", "4i", 0.1185, 0, 0.3434], ["In", "4i", 0.3105, 0, 0.6635], ["Ga", "4g", 0, 0.2566, 0], ["Ga", "4i", 0.2226, 0, 0.0514], ["Ga", "8j", 0.0984, 0.2569, 0.6928]], "relaxed_in": "r²SCAN", "starting_structure": "a calculated one from the Alexandria database"}, "ground_state": {"method": "r²SCAN", "program": "dft", "energy_above_hull_meV_per_atom": 114, "magnetic_order": "none"}, "notes_on_the_results": {"notes": ["The free electrons' plasma energy is 6.91 eV (8.0 along b, 7.0 at 16° from a and 5.5 at 33° from c). The plasmon is given for light polarised in the direction in which the crystal conducts best. With the transitions between bands, the lowest plasmon lies at 13.37 eV, where that polarisation's ε₁ rises through zero and ε₂, with the free electrons' part, is 0.54.", "For light polarised in the direction in which the crystal conducts best, the ε₂ of the transitions between bands is already over 1 at 0.3 eV, the lowest energy that is looked at, so no onset is given. A clear window, in which it stays under 1 just above the plasmon, is looked for only where the plasmon lies under 5 eV.", "At 633 nm, by axis, ε is −46 + 20i along b, −32 + 24i at 10° from a and −25 + 32i nearly perpendicular to the ab plane. Depending on the polarisation, the reflectance runs from 77 to 89%, a contrast of 13 points by the unrounded values.", "The absorption of a small sphere of it in water has no strong, clear peak between 0.5 and 5 eV, but rises to 103 μm² per μm³ by 5 eV. The sphere's plasmon needs ε₁ near −3.5 and a small ε₂."]}, "run_times": {"this_property": ["r²SCAN single point with independent-particle optics (12 atoms, 288 k-points, 144-point k-mesh for the optics, 155 bands, k·p interpolation between the k-points): 55 s on 16 vCPUs (AMD EPYC)."]}}